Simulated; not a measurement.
{"material": "amorphous SiO₂/largely crystalline HfO₂ with an oxide layer of 75% Mg and 25% B", "family": "dipole layers between amorphous silica and largely crystalline hafnia", "design": {"dopant": "Mg", "codopant": "B", "share": 25}, "added_cations_1e14_per_cm2": {"B": 1.81, "Mg": 5.44}, "method": "Learned potentials made this structure. NEP89 quenched the two films, and PET-MAD relaxed them, and then, with every mass set to 25 u, melted the middle of the stack at 5000 K, held it at 3200 K for 4.5 ps, cooled it to 1400 K in 9 ps and then to 100 K, and relaxed it. r²SCAN at 500 eV (PAW, Γ point, dipole correction) then relaxed it for up to 12 steps, towards 0.12 eV/Å. Atoms tagged 0 stayed where the potentials put them, and those tagged 2 moved as one body. The undoped stacks' and crystalline oxides' values were calculated beforehand in the DFT code, with the same PAW files. A threshold shift is the vacuum step of a blank, which is the same stack with a layer of HfO₂, less this stack's.", "check_against_measurements": "This method missed its check: for six elements, differences between mean shifts were 0.32 V off, where 0.25 was allowed and predicting no change gives 0.44. That supports a large change's direction, and not its size. The other quantities are unchecked.", "limits": "There is no silicon channel, gate metal or fixed charge, and the layer was put at the interface by hand. The potentials have no explicit long-range electrostatics. PET-MAD's energies favour large dipoles more than r²SCAN's do, so it probably exaggerates differences between layers. The slab's free faces can set its gap. The melt's height is fixed by an assumed volume for each oxide, which the added thickness mostly repeats.", "note": "This is one small glass. Its step scatters from glass to glass by 0.6 to 1.2 V, depending on the layer, so only the mean of many is a prediction. A state's shares are as the DFT code divides it among the atoms, and another division would give other shares.", "zero_of_the_shifts": "The blank only adds HfO₂ to HfO₂, which should shift nothing, yet its vacuum step lies 0.26 ± 0.05 V from that of the stack with no layer, for an unknown cause. So the zero of these shifts is unsure by about that much, and those from the blank were mostly more negative than the measured ones. This layer's mean shift is negative from the blank and positive from the stack with no layer, so the calculation doesn't show which way it moves a threshold.", "threshold_shift_of_all_cells_V": {"mean": -0.248, "standard_error": 0.075, "cells": 127, "mean_from_the_stack_with_no_layer": 0.017}, "r2SCAN": {"vacuum_step_hafnia_less_silica_eV": -1.774, "slab_gap_eV": 4.119, "highest_filled_state_shares": {"O": 0.94, "Si": 0.04, "Hf": 0.0, "Mg": 0.01, "B": 0.01}, "lowest_empty_state_shares": {"O": 0.4, "Si": 0.0, "Hf": 0.6, "Mg": 0.0, "B": 0.0}, "threshold_shift_V": 0.182, "largest_force_left_eV_per_angstrom": 0.117, "dopants": {"B": {"effective_coordination_number": 2.9, "oxygen_bond_angstrom": 1.366, "share_of_its_oxygens_on_Si": 0.83, "share_of_its_oxygens_on_Hf": 0.0}, "Mg": {"effective_coordination_number": 4.22, "oxygen_bond_angstrom": 2.015, "share_of_its_oxygens_on_Si": 0.67, "share_of_its_oxygens_on_Hf": 0.58}}, "Si_O_Si_bridges": 39, "oxygens_on_one_Si": 18, "O_O_bonds": 0}, "structure_from_the_learned_potentials": {"cell_angstrom": [10.5, 10.5, 28.0], "elements": "O O O Si O Si O Si O O O Si Si O Si O Si O O Si O O O Si Si O O O Si Si O Si O Si O Si O Si O Si O O Si O Si O O O O Si O O O O O O O O O O Si O Si O Si O O O O O Si O O O O O Hf O Hf Hf Hf Hf O O O O Hf O O Hf O O Hf O O Hf O O Hf O O O Hf O O O O Hf O Hf Hf O O O Hf O Hf O Hf O Hf O O Hf O O O O O O O O O O Hf Hf O Hf O Hf O O Hf O O Mg Mg Mg O Mg O Mg B B O Mg O O O O O", "tags": "00010110010111000001011011011100011010101001101101001010110000110101000111112111221121212222221222112111212122122211121211122221211211212212211211111111111111111", "positions_angstrom": [[5.747, 2.725, 7.781], [1.735, 3.892, 5.813], [0.318, 4.396, 7.959], [6.063, 3.197, 9.32], [6.294, 5.914, 7.642], [3.571, 4.662, 10.646], [2.204, 4.201, 9.863], [0.259, 4.372, 6.332], [9.318, 0.576, 5.551], [3.474, 3.777, 12.136], [5.131, 6.697, 5.546], [9.695, 9.804, 10.862], [0.847, 4.937, 9.389], [1.027, 4.666, 13.169], [8.843, 1.992, 6.211], [10.344, 5.91, 5.929], [7.461, 5.685, 8.744], [9.013, 8.357, 6.191], [1.593, 8.544, 7.915], [6.75, 9.301, 11.151], [6.5, 4.325, 5.59], [5.514, 9.081, 10.135], [9.886, 9.75, 12.455], [5.953, 2.95, 6.192], [1.465, 8.077, 9.438], [6.807, 7.955, 12.139], [3.918, 0.04, 8.778], [10.169, 4.635, 10.452], [2.63, 4.479, 13.46], [4.21, 8.967, 9.154], [9.634, 3.344, 5.721], [9.035, 6.769, 6.393], [1.346, 0.962, 8.584], [10.383, 3.513, 13.574], [3.797, 1.048, 13.47], [6.416, 5.857, 6.012], [0.308, 8.79, 10.283], [2.049, 9.017, 6.432], [5.981, 2.062, 10.417], [10.226, 0.905, 8.614], [6.979, 6.404, 10.123], [4.352, 7.884, 7.884], [3.193, 3.701, 6.541], [1.162, 6.516, 9.393], [7.218, 6.386, 11.738], [0.735, 9.336, 5.575], [2.92, 8.512, 10.106], [3.625, 6.186, 10.982], [9.304, 1.963, 7.78], [4.097, 10.199, 14.327], [8.743, 6.346, 7.966], [9.842, 10.011, 7.888], [2.749, 3.612, 14.828], [4.4, 3.028, 5.628], [8.178, 9.366, 10.432], [3.531, 5.275, 7.022], [4.862, 4.232, 9.786], [3.366, 5.932, 13.657], [7.236, 1.981, 5.876], [2.794, 10.474, 6.54], [9.833, 9.723, 6.287], [7.792, 6.409, 5.438], [9.313, 10.148, 13.924], [8.826, 6.078, 11.804], [3.943, 6.858, 6.648], [9.861, 0.777, 10.189], [7.516, 4.09, 9.06], [6.451, 5.492, 12.833], [2.828, 7.73, 5.835], [3.059, 2.506, 7.663], [2.815, 0.906, 7.893], [6.612, 10.451, 12.344], [0.728, 7.81, 16.712], [4.238, 2.872, 16.996], [8.391, 0.972, 13.656], [7.817, 7.78, 16.893], [0.715, 5.519, 22.132], [6.308, 4.46, 15.312], [9.621, 3.653, 16.901], [0.902, 1.381, 18.443], [2.466, 8.183, 21.027], [7.714, 5.52, 22.132], [0.941, 2.491, 16.756], [8.339, 9.013, 14.597], [7.715, 6.772, 20.548], [0.337, 10.144, 17.699], [9.464, 8.183, 21.03], [6.008, 2.685, 18.959], [7.712, 4.048, 20.744], [5.961, 2.932, 21.034], [0.713, 9.298, 20.744], [9.463, 4.372, 22.559], [7.716, 0.267, 22.138], [7.712, 1.521, 20.556], [6.536, 2.26, 13.126], [0.714, 0.266, 22.138], [5.969, 9.62, 22.56], [2.464, 4.37, 22.562], [2.559, 4.081, 17.023], [2.446, 2.772, 18.902], [7.717, 9.301, 20.741], [6.001, 8.012, 18.854], [7.677, 6.592, 18.47], [2.589, 5.456, 18.597], [5.959, 1.564, 22.51], [5.887, 7.546, 15.314], [2.462, 6.812, 22.5], [0.736, 6.572, 18.368], [5.964, 6.815, 22.502], [4.213, 5.519, 22.13], [5.099, 5.874, 14.842], [4.211, 4.046, 20.742], [9.462, 9.618, 22.562], [9.466, 1.562, 22.51], [2.236, 9.201, 17.109], [2.712, 0.277, 18.272], [6.119, 9.055, 16.922], [2.461, 1.56, 22.513], [9.468, 9.033, 16.562], [5.961, 4.374, 22.556], [4.263, 1.576, 18.463], [5.946, 5.524, 18.195], [5.726, 0.274, 18.054], [2.462, 2.929, 21.037], [0.714, 6.771, 20.547], [4.214, 6.772, 20.547], [2.466, 9.617, 22.557], [8.934, 5.127, 18.065], [9.466, 6.813, 22.504], [9.541, 2.324, 18.754], [2.302, 7.961, 18.849], [0.714, 1.519, 20.555], [3.894, 5.637, 16.469], [4.128, 8.376, 17.116], [9.462, 2.931, 21.036], [4.235, 6.672, 18.32], [4.211, 1.52, 20.555], [5.967, 8.183, 21.028], [9.531, 7.736, 18.885], [4.216, 0.267, 22.138], [4.219, 9.299, 20.744], [8.039, 10.264, 17.309], [7.568, 1.403, 18.368], [0.714, 4.046, 20.745], [2.808, 10.231, 15.39], [6.433, 8.815, 13.945], [6.042, 3.824, 17.135], [3.499, 7.482, 12.294], [10.384, 10.224, 15.116], [7.456, 3.896, 13.828], [4.241, 8.886, 13.366], [2.102, 1.597, 14.595], [7.194, 1.112, 13.031], [9.421, 4.865, 11.543], [7.751, 2.726, 16.936], [4.872, 2.095, 12.105], [5.511, 10.155, 15.204], [0.567, 2.104, 13.588], [9.428, 3.863, 14.882], [0.708, 5.032, 16.989], [9.178, 3.83, 12.442]]}, "structure_after_r2SCAN": {"cell_angstrom": [10.5, 10.5, 28.0], "elements": "O O O Si O Si O Si O O O Si Si O Si O Si O O Si O O O Si Si O O O Si Si O Si O Si O Si O Si O Si O O Si O Si O O O O Si O O O O O O O O O O Si O Si O Si O O O O O Si O O O O O Hf O Hf Hf Hf Hf O O O O Hf O O Hf O O Hf O O Hf O O Hf O O O Hf O O O O Hf O Hf Hf O O O Hf O Hf O Hf O Hf O O Hf O O O O O O O O O O Hf Hf O Hf O Hf O O Hf O O Mg Mg Mg O Mg O Mg B B O Mg O O O O O", "tags": "00010110010111000001011011011100011010101001101101001010110000110101000111112111221121212222221222112111212122122211121211122221211211212212211211111111111111111", "positions_angstrom": [[5.747, 2.725, 7.781], [1.735, 3.892, 5.813], [0.318, 4.396, 7.959], [6.094, 3.188, 9.301], [6.294, 5.914, 7.642], [3.63, 4.63, 10.581], [2.267, 4.154, 9.809], [0.259, 4.372, 6.332], [9.318, 0.576, 5.551], [3.627, 3.716, 12.038], [5.131, 6.697, 5.546], [9.72, 9.757, 10.793], [0.921, 4.916, 9.357], [1.248, 4.612, 13.085], [8.843, 1.992, 6.211], [10.344, 5.91, 5.929], [7.461, 5.685, 8.744], [9.013, 8.357, 6.191], [1.593, 8.544, 7.915], [6.83, 9.265, 11.063], [6.5, 4.325, 5.59], [5.558, 9.064, 10.096], [9.873, 9.657, 12.38], [5.953, 2.95, 6.192], [1.516, 8.051, 9.427], [6.941, 7.928, 12.063], [3.918, 0.04, 8.778], [10.256, 4.614, 10.417], [2.847, 4.409, 13.379], [4.23, 8.971, 9.143], [9.634, 3.344, 5.721], [9.035, 6.769, 6.393], [1.346, 0.962, 8.584], [10.636, 3.427, 13.438], [3.963, 0.953, 13.399], [6.416, 5.857, 6.012], [0.347, 8.751, 10.252], [2.049, 9.017, 6.432], [6.016, 2.038, 10.375], [10.226, 0.905, 8.614], [7.012, 6.416, 10.102], [4.352, 7.884, 7.884], [3.193, 3.701, 6.541], [1.237, 6.489, 9.36], [7.325, 6.366, 11.685], [0.735, 9.336, 5.575], [2.96, 8.5, 10.101], [3.628, 6.15, 10.935], [9.304, 1.963, 7.78], [4.305, 10.104, 14.229], [8.743, 6.346, 7.966], [9.842, 10.011, 7.888], [3.012, 3.476, 14.683], [4.4, 3.028, 5.628], [8.227, 9.312, 10.293], [3.531, 5.275, 7.022], [4.924, 4.255, 9.719], [3.602, 5.842, 13.615], [7.236, 1.981, 5.876], [2.794, 10.474, 6.54], [9.833, 9.723, 6.287], [7.792, 6.409, 5.438], [9.413, 10.108, 13.867], [8.92, 6.045, 11.767], [3.943, 6.858, 6.648], [9.875, 0.76, 10.188], [7.516, 4.09, 9.06], [6.552, 5.42, 12.723], [2.828, 7.73, 5.835], [3.059, 2.506, 7.663], [2.815, 0.906, 7.893], [6.772, 10.405, 12.266], [1.117, 7.584, 16.51], [4.655, 2.63, 16.74], [8.515, 0.958, 13.615], [8.252, 7.526, 16.664], [1.154, 5.3, 21.899], [6.694, 4.38, 15.187], [10.084, 3.466, 16.764], [1.341, 1.151, 18.232], [2.905, 7.965, 20.794], [8.153, 5.301, 21.899], [1.328, 2.23, 16.517], [8.44, 9.002, 14.567], [8.154, 6.553, 20.315], [0.767, 9.919, 17.514], [9.903, 7.964, 20.797], [6.408, 2.485, 18.734], [8.151, 3.829, 20.511], [6.4, 2.713, 20.801], [1.152, 9.08, 20.511], [9.902, 4.153, 22.326], [8.154, 0.049, 21.905], [8.151, 1.302, 20.323], [6.661, 2.213, 13.031], [1.153, 0.048, 21.905], [6.408, 9.402, 22.326], [2.903, 4.151, 22.328], [3.0, 3.876, 16.826], [2.872, 2.561, 18.661], [8.156, 9.082, 20.508], [6.467, 7.814, 18.617], [8.121, 6.38, 18.257], [2.979, 5.246, 18.391], [6.398, 1.345, 22.277], [6.224, 7.411, 15.128], [2.901, 6.593, 22.266], [1.087, 6.299, 18.13], [6.403, 6.596, 22.268], [4.652, 5.301, 21.897], [5.462, 5.744, 14.633], [4.65, 3.828, 20.508], [9.901, 9.4, 22.329], [9.904, 1.343, 22.277], [2.636, 8.949, 16.979], [3.134, 0.052, 18.104], [6.555, 8.861, 16.716], [2.9, 1.341, 22.279], [9.862, 8.833, 16.423], [6.4, 4.155, 22.323], [4.688, 1.351, 18.225], [6.404, 5.312, 18.037], [6.166, 0.086, 17.836], [2.901, 2.71, 20.804], [1.153, 6.552, 20.313], [4.653, 6.553, 20.313], [2.905, 9.399, 22.324], [9.605, 5.028, 18.002], [9.905, 6.594, 22.271], [9.985, 2.138, 18.549], [2.722, 7.718, 18.656], [1.153, 1.301, 20.322], [4.337, 5.414, 16.315], [4.549, 8.176, 16.959], [9.901, 2.713, 20.802], [4.648, 6.458, 18.117], [4.65, 1.302, 20.321], [6.406, 7.965, 20.794], [9.945, 7.603, 18.657], [4.655, 0.048, 21.904], [4.658, 9.081, 20.51], [8.472, 10.046, 17.217], [7.986, 1.23, 18.167], [1.153, 3.828, 20.511], [3.021, 10.046, 15.268], [6.59, 8.78, 13.807], [6.416, 3.632, 16.94], [3.594, 7.414, 12.28], [10.597, 10.128, 14.951], [7.753, 3.708, 13.748], [4.462, 8.802, 13.253], [2.221, 1.431, 14.516], [7.322, 1.068, 12.953], [9.528, 4.842, 11.506], [8.18, 2.603, 16.777], [4.963, 2.047, 12.059], [5.719, 10.054, 15.095], [0.803, 2.014, 13.36], [9.75, 3.714, 14.793], [1.172, 4.81, 16.686], [9.349, 3.799, 12.405]]}, "run_times": ["melt and quench of 2 cells with the learned potential PET-MAD, 64 runs (161 atoms): 2,740 to 5,607 s each on 4 vCPUs (AMD EPYC, Intel Xeon).", "r²SCAN relaxation, 128 runs (161 atoms): 110 to 922 s each on 16 vCPUs (AMD EPYC, Intel Xeon).", "HSE06 single point, 4 runs (161 atoms): 529 to 701 s each on 16 vCPUs (AMD EPYC, Intel Xeon)."]}